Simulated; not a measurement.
{"formula": "Fe2CrSe4", "space_group": "P-1", "property": "refractive index and optical absorption", "method": {"name": "r²SCAN by independent particles, moved to HSE06's gap, without excitons, local fields, phonons or spin–orbit coupling", "program": "dft", "known_error": "Our tests don't cover a spectrum that fails its checks."}, "notes": ["Optical spectrum by independent particles, in the DFT code with r²SCAN, without excitons, local fields, phonons or spin–orbit coupling. Every transition is moved up by 0.70 eV, which makes the least direct gap 0.75 eV, as in HSE06. That is also its band gap.", "HSE06 can open a false gap in a magnetic chalcogenide, pnictide or intermetallic compound of V, Cr, Fe, Co or Ni that is really a metal, or make a real gap far too wide: in one of our tests three times the measured one.", "The remaining notes are on the crystal's structure and ground state.", "r²SCAN's large moments can open a gap in a chalcogenide or pnictide of Fe, Co or Ni that is really a metal, as FeSe is, though a real gap may also be over twice as wide.", "r²SCAN can choose the wrong magnetic order, or give one to a crystal that really has none."], "caution": "Some of these results are doubtful; see the notes after them.", "structure": {"cell": {"a": 3.724, "b": 6.323, "c": 6.627, "alpha": 65.07, "beta": 77.1, "gamma": 86.34}, "sites": [["Fe", "2i", 0.3548, 0.3287, 0.4554], ["Cr", "1a", 0, 0, 0], ["Se", "2i", 0.0893, 0.4414, 0.7766], ["Se", "2i", 0.396, 0.0356, 0.2576]], "relaxed_in": "r²SCAN", "starting_structure": "a calculated one from the Alexandria database"}, "values": {"refractive_index_at_589_nm": null, "onset_of_direct_absorption_at_1_per_μm_eV": null}, "ground_state": {"method": "r²SCAN", "program": "dft", "energy_above_hull_meV_per_atom": 90, "magnetic_order": "antiferromagnetic"}, "notes_on_the_results": {"notes": ["The unshifted direct gap is under 0.15 eV. The dipoles grow as one over that gap, and a shift doesn't shrink them, so the absorption near the edge can be far too high. So none of the figures in these notes is given as a value.", "The transition across r²SCAN's least direct gap is weak: its Kane energy 2|p|²/m is 0.09 eV, as a mean over polarisations. The first one at that point whose mean Kane energy is 1 eV or more lies 1.80 eV higher.", "Averaged over polarisations, absorption reaches 1 per μm (10⁴ cm⁻¹) at 0.75 eV, which is at the band gap of 0.75 eV, and 10 per μm at 1.31 eV. At 589 nm (2.10 eV) it is 41 per μm.", "Some polarisation reaches 1 per μm at 0.75 eV, and at 1.15 eV all of them do, a spread of 0.39 eV. The first polarisation lies at 15° from c and the last at 9° from b, 81° apart.", "Up to 8 eV, the mean ε₂, smoothed by 0.1 eV, has a peak of 18 at 1.7 eV.", "With the ions held, the mean permittivity is 16.65 in the static limit, for a long-wave index of 4.08 and a birefringence of 0.749. At 589 nm the mean refractive index is 3.87 (3.43 nearly perpendicular to the ab plane, 3.98 at 42° from b and 4.26 at 39° from a), with a birefringence of 0.831. That photon's energy lies above the direct gap, so the index there is the real part of a complex one, and can change fast with the wavelength. The mean index doesn't rise from 656 nm to 486, where it is 3.99 and 3.44, so it has no Abbe number.", "Sunlight (AM1.5G) offers 57.4 mA/cm² above the band gap of 0.75 eV, of which a film 500 nm thick on a mirror, with no reflection at its front, absorbs 56.3. With only the radiative loss of a perfect absorber with that gap, the film's efficiency would be 24.6%.", "The shift exceeds the gap that it corrects, so the strength of the absorption near the edge is uncertain. In a magnet one shift for all transitions is crude, and those within an ion's own shell, which colour many such crystals, are missing.", "The remaining notes are on the crystal's structure and ground state.", "The crystal's relaxation began in space group C2/m with 7 atoms in the primitive cell, and didn't keep that symmetry.", "Another structure of this formula, one from the Materials Project in space group Cm, lies 19 meV per atom below the crystal."]}, "run_times": {"this_property": ["HSE06 single point with band energies, 3 runs (14 atoms, 36 k-points, bands at 7 k-points, spin-polarised): 54 to 72 s each on 16 vCPUs (AMD EPYC), summing to 3.1 min.", "PBEsol+U single point, 6 runs (14 atoms, 12 k-points, spin-polarised): 8 to 10 s each on 4 vCPUs (Intel Xeon), summing to 58 s.", "PBEsol+U search for the lowest filling of the orbitals (14 atoms, 12 k-points, spin-polarised, light settings): 61 s on 4 vCPUs (Intel Xeon).", "r²SCAN single point with independent-particle optics (14 atoms, 150 k-points, 194 bands, k·p interpolation between the k-points, spin-polarised): 99 s on 16 vCPUs (AMD EPYC).", "r²SCAN single point with independent-particle optics (14 atoms, 150 k-points, 1 k-point for the optics, 48 empty bands, spin-polarised): 42 s on 16 vCPUs (AMD EPYC).", "Together these used 96 vCPU-minutes."]}}